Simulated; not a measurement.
{"formula": "Ti4Nb2Sn3C3", "space_group": "C2/c", "property": "orbital make-up of the electronic states", "method": {"name": "r²SCAN, with Löwdin's projections of the states", "program": "our DFT code", "known_error": "In our tests on 61 crystals, our DFT code and VASP agreed within 0.05 eV on a centre and 1 point on a share nine times in ten, but another choice of orbitals often changes a share by 10 to 60% of itself, and typically moves a centre by 0.1 eV, or by 0.3 for an early metal's d and 0.7 for a metal's p."}, "notes": ["Our DFT code projects the states on free atoms' orbitals, made orthogonal by Löwdin's method, and our own script averages over energy, so counts and shares are approximate.", "A shell's centre is the mean energy of the middle 80% of its filled states, over all its element's atoms, and its marks are the means around their 10% and 90% points. Its count includes its share of the bonds, so a formally empty shell has one too.", "Energies are from the Fermi level, and states are counted down to −17 eV. A shell may have gaps between its marks, so its centre is a mean and needn't be a level. Weight in a distant band can pull a mark far out, and the centre too.", "Densities of states are of both spins, and are converged to about 5%, except beside narrow peaks and in dips. Those at the Fermi level are averaged over about 0.1 eV, so beside a steep edge they take in its tail.", "The rest of the states lies in shells that aren't named, such as most elements' outer s, or in no orbital, as between the atoms. Most metals' empty p shells aren't projected on, so their neighbours' counts and shares take in part of that weight.", "These states are calculated without spin–orbit coupling, which would split Sn 5p."], "structure": {"cell": {"a": 9.509, "b": 5.498, "c": 14.257, "beta": 102.76}, "sites": [["Ti", "8f", 0.1106, 0.0809, 0.0826], ["Ti", "8f", 0.2214, 0.0846, 0.4174], ["Nb", "8f", 0.057, 0.4154, 0.9167], ["Sn", "4e", 0, 0.9204, 0.25], ["Sn", "8f", 0.1686, 0.4143, 0.2497], ["C", "4c", 0.25, 0.25, 0], ["C", "8f", 0.0849, 0.2455, 0.5]], "relaxed_in": "r²SCAN", "starting_structure": "a calculated one from the Open Quantum Materials Database"}, "values": {"filled_shells": {"Ti 3d": {"electrons_per_atom": 2.9, "centre_eV": -2.63, "lower_mark_eV": -6.7, "upper_mark_eV": -0.4}, "Nb 4d": {"electrons_per_atom": 4.2, "centre_eV": -3.25, "lower_mark_eV": null, "upper_mark_eV": -0.6}, "Sn 5s": {"electrons_per_atom": 1.4, "centre_eV": -7.95, "lower_mark_eV": -10.8, "upper_mark_eV": -3.5}, "Sn 5p": {"electrons_per_atom": 2.8, "centre_eV": -3.73, "lower_mark_eV": null, "upper_mark_eV": -1.6}, "C 2p": {"electrons_per_atom": 3.3, "centre_eV": -4.1, "lower_mark_eV": -5.4, "upper_mark_eV": -2.9}}, "states_at_the_fermi_level_per_eV_per_atom": 0.49, "mean_states_per_eV_per_atom_in_ranges_from_the_fermi_level": {"−1.5 to 0 eV": 0.35, "−0.3 to 0 eV": 0.48, "0 to 0.3 eV": 0.56, "0 to 1.5 eV": 0.72}, "shares_at_the_fermi_level_percent": {"Ti 3d": 56, "Nb 4d": 26, "Sn 5p": 10, "C 2p": 3, "Sn 5s": 1, "the rest": 3}, "states_at_the_fermi_level_per_eV_per_atom_of_its_element": {"Ti 3d": 0.81, "Nb 4d": 0.77, "Sn 5s": 0.029, "Sn 5p": 0.2, "C 2p": 0.064}}, "ground_state": {"method": "r²SCAN", "program": "our DFT code", "energy_above_hull_meV_per_atom": 0, "magnetic_order": "none"}, "notes_on_the_results": {"notes": ["Part of Nb 4d lies far down, among the s bands, which pull its lower mark down to −7.9 eV, so that isn't given as a value.", "Part of Sn 5p lies far down, among the s bands, which pull its lower mark down to −8.4 eV, so that isn't given as a value.", "Within 1.5 eV of the Fermi level the density of states, per eV and atom and averaged over about 0.1 eV, is highest (1.01) at +1.00 eV. Within 1.5 eV of the Fermi level it is lowest (0.27) at −1.25 eV."]}, "run_times": {"this_property": ["Our DFT code, r²SCAN single point with density of states (24 atoms, 192 k-points, 980-point k-mesh for the density of states): 1.8 min on 16 vCPUs (AMD EPYC)."]}}